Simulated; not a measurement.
{"formula": "Na2CdSnS4", "space_group": "I-4", "property": "point defect", "of": {"defect": "Sn vacancy"}, "method": {"name": "r²SCAN+rVV10 supercell at one k-point, searched from several starting structures in PBEsol, corrected for its size, and set against HSE06's band edges", "program": "VASP 6.6.1, with our DFT code for the band edges and the permittivity, and pydefect 0.10.1 for the correction"}, "notes": ["Charges from +2 to −4 were calculated, in a supercell of 48 atoms whose images lie 9.7 Å apart. There, at one mean-value k-point, away from Γ, VASP relaxed 13 defect structures with PBEsol, and then, with r²SCAN+rVV10, the best at each charge that the defect held. A relaxation stops, often at its first step in the second functional, once it is predicted to gain under 4 meV more in the first or 8 meV in the second, and that gain is counted. One that runs out of steps may have up to 50 meV left. The size correction (after Kumagai and Oba) uses a static permittivity of 7.1 to 8.6 by axis.", "The remaining notes are on the crystal's structure and ground state.", "The gap in r²SCAN+rVV10 is typically 20 to 30% too narrow, by our tests."], "caution": "Some of these results are doubtful; see the notes after them.", "values": {"stable_charges": null, "transition_levels": null, "formation_energy_with_fermi_level_at_valence_band_top_eV": null, "formation_energy_with_fermi_level_in_mid_gap_eV": null}, "structure": {"cell": {"a": 6.538, "c": 9.685}, "sites": [["Na", "2a", 0, 0, 0], ["Na", "2c", 0, 0.5, 0.25], ["Cd", "2b", 0, 0, 0.5], ["Sn", "2d", 0, 0.5, 0.75], ["S", "8g", 0.2122, 0.2657, 0.6243]], "relaxed_in": "r²SCAN+rVV10", "starting_structure": "a calculated one from the Materials Project"}, "ground_state": {"method": "r²SCAN+rVV10", "program": "our DFT code", "energy_above_hull_meV_per_atom": 49, "magnetic_order": "none"}, "notes_on_the_results": {"notes": ["The band edges are HSE06's, by our DFT code, 3.0 eV apart. Aligned by the mean electrostatic potential, HSE06's valence-band top lies 0.38 eV below r²SCAN+rVV10's, and its conduction-band bottom 0.20 eV above r²SCAN+rVV10's, whose gap is 2.39 eV with the supercell's settings. These values leave out spin–orbit coupling, which hardly changes the ground state's gap. Unless it is said below, a deep level stays put while those edges move, so its depth changes by that edge's shift.", "The defect's levels aren't settled, since at a charge of −2 and −4 the whole cell rearranged. Started from the same rearrangement, the perfect supercell gains nothing that matters in PBEsol, so the rearrangement is the defect's own, and reaches too far for this cell.", "These further numbers aren't settled. States at a charge of −2 and −4 aren't counted, since the whole cell rearranged. If they are counted, then by r²SCAN+rVV10's own states, at −2 and −4, the charge is −2 throughout the gap, and the uncounted state at a charge of −4 misses being stable by 0.29 eV. The formation energy in mid-gap is then 2.85 eV, under the conditions of growth that favour the defect most.", "The remaining notes are on the crystal's structure and ground state.", "The crystal's relaxation began in space group C2 with 8 atoms in the primitive cell, and ended within 0.03 Å of the higher symmetry of space group I-4."], "on_the_method": {"known_error": "This sort of defect wasn't checked systematically, but donors' levels deeper than 0.1 eV were 0.4 eV from measured ones on average, and anion vacancies' 0.6 eV; formation energies were 0.5 eV off for Schottky and Frenkel pairs, nearly all in halides, and a like calculation of neutral oxygen vacancies was 0.8 eV off."}}, "run_times": {"this_property": ["Our DFT code, r²SCAN single point, 2 runs (8 atoms): 8 s (48 k-points) and 17 s (192 k-points) on 4 vCPUs (AMD EPYC).", "Our DFT code, r²SCAN single point with band energies, 2 runs (8 atoms, 48 k-points): 14 s (bands at 5 k-points) and 18 s (bands at 109 k-points) on 4 vCPUs (AMD EPYC).", "Our DFT code, HSE06 single point with band energies (8 atoms, 48 k-points, bands at 2 k-points): 65 s on 16 vCPUs (Intel Xeon).", "Our DFT code, r²SCAN single point with band energies (8 atoms, 5×5×5 k-mesh, bands at 4 k-points): 11 s on 4 vCPUs (Intel Xeon 6975P-C).", "Our DFT code, r²SCAN DFPT Γ-point phonons, permittivity and Born charges with their ground state (8 atoms, 4×4×4 k-mesh, further k-points of its own for the field's response): 1.8 min on 4 vCPUs (Intel Xeon 6975P-C).", "pydefect, finite-size charge corrections, 13 runs: 2 to 4 s each on 4 vCPUs, summing to 36 s.", "Its runs, timed or not, include those on the perfect crystal, and any on an element, but not those behind its hull of competing phases."]}}